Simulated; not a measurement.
{"formula": "YbAuGaAl2", "space_group": "I4mm", "property": "orbital make-up of the electronic states", "method": {"name": "r²SCAN, with Löwdin's projections of the states", "program": "our DFT code", "known_error": "In our tests on 61 crystals, our DFT code and VASP agreed within 0.05 eV on a centre and 1 point on a share nine times in ten, but another choice of orbitals often changes a share by 10 to 60% of itself, and typically moves a centre by 0.1 eV, or by 0.3 for an early metal's d and 0.7 for a metal's p."}, "notes": ["Our DFT code projects the states on free atoms' orbitals, made orthogonal by Löwdin's method, and our own script averages over energy, so counts and shares are approximate.", "A shell's centre is the mean energy of the middle 80% of its filled states, over all its element's atoms, and its marks are the means around their 10% and 90% points. Its count includes its share of the bonds, so a formally empty shell has one too.", "Energies are from the Fermi level, and states are counted down to −12 eV, or −17 for Yb 5d, Ga 4s, Ga 4p and Al 3p. A shell may have gaps between its marks, so its centre is a mean and needn't be a level. Weight in a distant band can pull a mark far out, and the centre too.", "Densities of states are of both spins, and are converged to about 5%, except beside narrow peaks and in dips. Those at the Fermi level are averaged over about 0.1 eV, so beside a steep edge they take in its tail.", "The rest of the states lies in shells that aren't named, such as most elements' outer s, or in no orbital, as between the atoms. Most metals' empty p shells aren't projected on, so their neighbours' counts and shares take in part of that weight.", "The d shell of Yb is wide enough to take in part of the neighbours' states, so its weight in the filled states and at the Fermi level can be too high.", "These states are calculated without spin–orbit coupling, which would split Au 5d and Yb 4f.", "The remaining notes are on the crystal's structure and ground state.", "r²SCAN binds trivalent Yb too weakly, by about 0.6 eV for each Yb atom beyond its usual error, and divalent YbCl₂ by 0.4, in our tests against measurement. It also puts Yb's filled 4f levels too high, which narrows the gap of a compound of divalent Yb or closes it."], "structure": {"cell": {"a": 4.117, "c": 11.371}, "sites": [["Yb", "2a", 0, 0, 0], ["Au", "2a", 0, 0, 0.3802], ["Ga", "2a", 0, 0, 0.6029], ["Al", "4b", 0, 0.5, 0.2447]], "relaxed_in": "r²SCAN", "starting_structure": "a calculated one from the Open Quantum Materials Database"}, "values": {"filled_shells": {"Yb 5d": {"electrons_per_atom": 1.8, "centre_eV": -3.5, "lower_mark_eV": -8.3, "upper_mark_eV": -0.5}, "Yb 4f": {"electrons_per_atom": 13.7, "centre_eV": -0.29, "lower_mark_eV": -0.4, "upper_mark_eV": -0.2}, "Au 5d": {"electrons_per_atom": 9.5, "centre_eV": -5.8, "lower_mark_eV": -6.6, "upper_mark_eV": -4.4}, "Ga 4s": {"electrons_per_atom": 1.0, "centre_eV": -6.98, "lower_mark_eV": -9.7, "upper_mark_eV": -2.6}, "Ga 4p": {"electrons_per_atom": 2.5, "centre_eV": -3.0, "lower_mark_eV": -7.0, "upper_mark_eV": -0.7}, "Al 3p": {"electrons_per_atom": 2.1, "centre_eV": -3.83, "lower_mark_eV": -8.2, "upper_mark_eV": -0.7}}, "states_at_the_fermi_level_per_eV_per_atom": 0.5, "mean_states_per_eV_per_atom_in_ranges_from_the_fermi_level": {"−1.5 to 0 eV": 2.2, "−0.3 to 0 eV": null, "0 to 0.3 eV": 0.37, "0 to 1.5 eV": 0.28}, "shares_at_the_fermi_level_percent": {"Yb 4f": 49, "Al 3p": 16, "Yb 5d": 12, "Ga 4p": 11, "Au 5d": 3, "Ga 4s": 1, "the rest": 7}, "states_at_the_fermi_level_per_eV_per_atom_of_its_element": {"Yb 5d": 0.31, "Yb 4f": 1.24, "Au 5d": 0.066, "Ga 4s": 0.016, "Ga 4p": 0.29, "Al 3p": 0.21}}, "ground_state": {"method": "r²SCAN", "program": "our DFT code", "energy_above_hull_meV_per_atom": 0, "magnetic_order": "none"}, "notes_on_the_results": {"notes": ["No value is given for the mean density of states from −0.3 to 0 eV, since the k-mesh may be too coarse for it.", "Within 1.5 eV of the Fermi level the density of states, per eV and atom and averaged over about 0.1 eV, is highest (12.71) at −0.30 eV. It stays above half of that from −0.38 to −0.18 eV. Within 1.5 eV of the Fermi level it is lowest (0.19) at +0.90 eV."]}, "run_times": {"this_property": ["Our DFT code, r²SCAN single point with density of states (5 atoms, 9×9×9 k-mesh, 17×17×17 k-mesh for the density of states): 91 s on 4 vCPUs (Intel Xeon)."]}}